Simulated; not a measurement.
{"formula": "Cs2Zn3GeAs4", "space_group": "C222", "property": "optical response and colour of a metal", "method": {"name": "r²SCAN+rVV10", "program": "dft", "known_error": "In our tests on 21 metals, its reflectance near 633 nm missed the measured one by 4 percentage points in the median, but by 19 to 28 in copper, TiN and AuAl₂, and in an earlier test by 38 in VN."}, "notes": ["The spectrum is that of independent particles, without local fields or spin–orbit coupling. The free electrons' damping isn't calculated, but taken as 0.1 eV. The transitions between bands are smeared by 0.1 eV, and their lifetimes, which would smooth peaks and dips, are left out.", "A reflectance is a flat surface's at normal incidence, and the colour is that of its mirror reflection in daylight. They and ε are means over polarisations. The film is free-standing and has that mean ε, and the sunlight is AM1.5G. The sphere is far smaller than the wavelength, and a value for a range is a mean over photon energy."], "caution": "Some of these results are doubtful; see the notes after them.", "values": {"unscreened_plasma_energy_of_free_electrons_eV": null, "polarisation_of_plasmon_and_onset": "none, as they are those of the mean ε", "lowest_plasmon_eV": null, "interband_onset_eV": null, "reflectance_percent": {"450 nm": 36, "550 nm": 33, "633 nm": 30, "650 nm": 30}, "permittivity_at_633_nm": {"ε1": 12, "ε2": 2.0}, "interband_ε2": {"0.5 eV": 0.85, "0.75 eV": 0.72, "1 eV": 0.84, "1.25 eV": 1.2, "1.5 eV": 1.1, "2 eV": 2.0, "3 eV": 8.3, "5 eV": 13}, "colour_CIELAB": {"L*": 64, "a*": -1, "b*": -4, "C*": 4}, "sunlight_absorbed_by_an_opaque_piece_percent": 70, "daylight_through_a_10_nm_film_percent": 54, "width_of_hyperbolic_range_eV": 0.0, "absorption_of_a_small_sphere_in_water_um2_per_um3": {"400 to 700 nm": 3.9, "700 to 1350 nm": 0.89}, "mean_interband_ε2_from_800_to_2500_nm": 0.93}, "structure": {"cell": {"a": 5.821, "b": 15.123, "c": 5.813}, "sites": [["Cs", "4k", 0.25, 0.25, 0.2446], ["Zn", "2a", 0, 0, 0], ["Zn", "2b", 0, 0.5, 0], ["Zn", "2c", 0.5, 0, 0.5], ["Ge", "2d", 0, 0, 0.5], ["As", "8l", 0.2425, 0.0992, 0.7419]], "relaxed_in": "r²SCAN+rVV10", "starting_structure": "a calculated one, made by putting other elements into a structure from the Materials Project or the Crystallography Open Database and relaxing it with the learned potential PET-OMat"}, "ground_state": {"method": "r²SCAN+rVV10", "program": "dft", "energy_above_hull_meV_per_atom": 0, "magnetic_order": "none"}, "notes_on_the_results": {"notes": ["In this method it is a semimetal, whose few free carriers depend on how the Fermi level is smeared. Their plasma energy comes out about 0.8 eV (1.0 along a, 0.2 along b and 1.0 along c), which is too rough to count as a value, and the plasmon gets none either.", "Up to 8 eV, the mean ε₂ of the transitions between bands has a local peak of 14 at 4.0 eV. It is already over 1 at 0.3 eV, the lowest energy that is looked at, so no onset is given. But it falls under 1 higher up. Counting only energies below 5 eV, it stays there longest from 0.38 eV, and that stretch ends at 1.10 eV.", "At 633 nm, depending on the polarisation, it reflects 32% along a, 26% along b and 32% along c, a contrast of 6 points.", "The absorption of a small sphere of it in water has no strong, clear peak between 0.5 and 5 eV, but rises to 40 μm² per μm³ by 5 eV. The sphere's plasmon needs ε₁ near −3.5 and a small ε₂.", "The remaining notes are on the crystal's structure and ground state.", "The ground state's bands, in r²SCAN+rVV10, touch or overlap only slightly, and that functional can close a real gap."]}, "run_times": {"this_property": ["r²SCAN+rVV10 single point with independent-particle optics (10 atoms, 256 k-points, 136 bands, k·p interpolation between the k-points): 2.0 min on 4 vCPUs (AMD EPYC)."]}}